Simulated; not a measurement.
{"formula": "LaPO4", "space_group": "I4_1/amd", "property": "relaxed structure and formation energy", "method": {"name": "r²SCAN", "program": "dft", "known_error": "On oxides and halides in our tests, it missed measured formation enthalpies by 0.07 eV per atom and volumes by 1% on average. Its competing phases and elements may have used any of our builds. Put on one zero, their energies agreed within 0.13 meV per atom in nine of ten, but about one magnetic run in fifty ended in another state."}, "notes": ["A learned potential took the relaxation's first steps, and DFT finished it. No distortion of lower symmetry was looked for, except any that an order of spins or orbitals brings, so the crystal may be unstable against one.", "The hull is built from a list of measured and predicted phases of these elements, in the same method. Most of those were relaxed by a learned potential and then loosely by DFT, which in a few left the potential's cell as it was.", "The formation energy is relative to double hcp La, black P (measured enthalpies usually start from red P or else from white P, which lies higher) and O₂ molecules.", "The relaxed crystal is itself among the listed phases, one from the Materials Project.", "The gap in r²SCAN is typically 20 to 30% too narrow, by our tests."], "caution": "Some of these results are doubtful; see the notes after them.", "structure": {"origin_choice": 2, "cell": {"a": 7.233, "c": 6.326}, "sites": [["La", "4a", 0, 0.75, 0.125], ["P", "4b", 0, 0.25, 0.375], ["O", "16h", 0, 0.0811, 0.2255]], "relaxed_in": "r²SCAN", "before_relaxation": {"source": "a calculated one from the Open Quantum Materials Database", "space_group": "I4_1/amd", "origin_choice": 2, "cell": {"a": 7.186, "c": 6.31}, "sites": [["La", "4a", 0, 0.75, 0.125], ["P", "4b", 0, 0.25, 0.375], ["O", "16h", 0, 0.0793, 0.2244]]}}, "values": {"formation_energy_eV_per_atom": -3.256, "energy_above_hull_meV_per_atom": 42, "cohesive_energy_eV_per_atom": 6.37, "band_gap_eV": 5.48, "gap_is_direct": true, "least_direct_gap_eV": 5.48, "density_g_per_cm3": 4.69, "volume_Å3_per_atom": 13.79, "magnetic_order": "none", "dimensions_of_bonding": 3, "is_polar": false, "nearest_neighbours_Å": {"P–O": 1.54, "La–O": 2.48}, "neighbours": {"La": "8 O (4 at 2.48 and 4 at 2.53 Å) [distorted LaO₈ triangular dodecahedron]", "P": "4 O at 1.54 Å", "O": "1 P at 1.54 Å and 2 La at 2.48 and 2.53 Å"}, "shortest_distances_of_other_pairs_Å": {"La–La": 3.95}, "lowest_mixture_of_other_formulas": [{"formula": "La2P4O13", "space_group": "C2/c", "share_of_atoms": 0.633, "formation_energy_eV_per_atom": -2.899, "structure_is_from": "the Materials Project"}, {"formula": "La3O3(PO4)", "space_group": "C2/m", "share_of_atoms": 0.367, "formation_energy_eV_per_atom": -3.499, "structure_is_from": "the Materials Project"}], "energy_above_that_mixture_meV_per_atom": -137}, "measured": ["Measured on LaPO4 (P21/c): band gap 8.7 eV.", "Measured on LaPO4 (monazite, P21/c): density 5.08 g/cm³ (calculated from cell).", "Measured on LaPO4 (P21/c): formation enthalpy -1994 kJ/mol, or -3.445 eV/atom (powder, 298 K, oxide melt solution calorimetry).", "Measured on LaPO4 (P21/c): formation enthalpy -1994 kJ/mol (powder, 298 K, oxide melt solution calorimetry).", "Measured on LaPO4 (P21/c): formation enthalpy -3.445 eV/atom (powder, 298 K, oxide melt solution calorimetry).", "Measured on LaPO4 (P21/c): optical gap 8.0 eV (host exciton creation energy near 10 K).", "Measured on LaPO4 (P21/c): volume 12.74 Å³/atom (diffraction).", "Measured on LaPO4 (P21/c): volume 12.79 Å³/atom (diffraction)."], "notes_on_the_results": {"notes": ["Through its 8 O, La shares edges with 4 La and 2 P, and corners with 4 P. Through its 4 O, P shares edges with 2 La, and corners with 4 La.", "The crystal lies 42 meV per atom above another structure of this formula, a measured one (COD 9001647) in space group P2_1/c. That structure has a formation energy of −3.298 eV per atom and 12.9 Å³ per atom, and is listed with 24 atoms in its primitive cell. On its own mesh of k-points, that structure's gap is 5.4 eV in r²SCAN.", "No moments survive from a start with parallel spins.", "The band gap is direct, at Γ."]}, "run_times": {"relaxation_and_ground_state": ["The learned potential PET-MAD, first guess at the structure, which DFT may not use (12 atoms): 12 s on 4 vCPUs (Intel Xeon).", "r²SCAN single point, 2 runs (12 atoms): 7 s (6×6×6 k-mesh) and 8 s (4×4×4 k-mesh, spin-polarised) on 4 vCPUs (AMD EPYC).", "r²SCAN relaxation (12 atoms, 4×4×4 k-mesh, 5 steps): 9 s on 4 vCPUs (AMD EPYC).", "r²SCAN single point with band energies, 3 runs (12 atoms, 4×4×4 k-mesh): from 5 s (bands at 8 k-points) to 10 s (bands at 60 k-points) on 4 vCPUs (AMD EPYC), summing to 22 s.", "Together these used 3.9 vCPU-minutes."]}}